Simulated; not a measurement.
{"formula": "Sr2P", "space_group": "R-3m", "property": "orbital make-up of the electronic states", "method": {"name": "r²SCAN+rVV10, with Löwdin's projections of the states", "program": "our DFT code", "known_error": "In our tests on 61 crystals, our DFT code and VASP agreed within 0.05 eV on a centre and 1 point on a share nine times in ten, but another choice of orbitals often changes a share by 10 to 60% of itself, and typically moves a centre by 0.1 eV, or by 0.3 for an early metal's d and 0.7 for a metal's p."}, "notes": ["Our DFT code projects the states on free atoms' orbitals, made orthogonal by Löwdin's method, and our own script averages over energy, so counts and shares are approximate.", "A shell's centre is the mean energy of the middle 80% of its filled states, over all its element's atoms, and its marks are the means around their 10% and 90% points. Its count includes its share of the bonds, so a formally empty shell has one too.", "Energies are from the Fermi level, and states are counted down to −17 eV. A shell may have gaps between its marks, so its centre is a mean and needn't be a level. Weight in a distant band can pull a mark far out, and the centre too.", "Densities of states are of both spins, and are converged to about 5%, except beside narrow peaks and in dips. Those at the Fermi level are averaged over about 0.1 eV, so beside a steep edge they take in its tail.", "The rest of the states lies in shells that aren't named, such as most elements' outer s, or in no orbital, as between the atoms. Most metals' empty p shells aren't projected on, so their neighbours' counts and shares take in part of that weight.", "The empty d shell of Sr is projected on for the shares, and not for the counts.", "The d shell of Sr is wide enough to take in part of the neighbours' states, so its weight at the Fermi level can be too high."], "caution": "The crystal's structure or ground state is in some doubt; see the notes after the results.", "structure": {"cell": {"a": 4.47, "c": 21.189}, "sites": [["Sr", "6c", 0, 0, 0.2604], ["P", "3a", 0, 0, 0]], "relaxed_in": "r²SCAN+rVV10", "starting_structure": "a calculated one from the Open Quantum Materials Database"}, "values": {"filled_shells": {"P 3p": {"electrons_per_atom": 5.0, "centre_eV": -1.87, "lower_mark_eV": -2.6, "upper_mark_eV": -1.3}}, "states_at_the_fermi_level_per_eV_per_atom": 0.3, "mean_states_per_eV_per_atom_in_ranges_from_the_fermi_level": {"−1.5 to 0 eV": 0.48, "−0.3 to 0 eV": 0.38, "0 to 0.3 eV": 0.24, "0 to 1.5 eV": 0.6}, "shares_at_the_fermi_level_percent": {"Sr 4d": 61, "P 3p": 8, "the rest": 31}, "states_at_the_fermi_level_per_eV_per_atom_of_its_element": {"Sr 4d": 0.28, "P 3p": 0.075}}, "ground_state": {"method": "r²SCAN+rVV10", "program": "our DFT code", "energy_above_hull_meV_per_atom": 69, "magnetic_order": "ferromagnetic", "kind_of_order_is_decided_in_this_method": false}, "notes_on_the_results": {"notes": ["Within 1.5 eV of the Fermi level the density of states, per eV and atom and averaged over about 0.1 eV, is highest (2.03) at −1.45 eV. It stays above half of that from −2.08 to −1.32 eV, which reaches beyond those 1.5 eV. Within 1.5 eV of the Fermi level it is lowest (0.11) at −1.15 eV.", "The remaining notes are on the crystal's structure and ground state.", "An estimate puts this formula's other structure higher. It rests on a stored DFT result in VASP's r²SCAN, shifted by a fit to the scale of our DFT code's r²SCAN+rVV10. Only the shift depends on a structure that a learned potential relaxed.", "The magnetic order is undecided, since no order with opposed spins was tried. DFT often gives a metal weak moments that the real one lacks, so this one's may not be real."]}, "run_times": {"this_property": ["Our DFT code, r²SCAN+rVV10 single point with density of states, 4 runs (3 atoms, 9×9×9 k-mesh, 17×17×17 k-mesh for the density of states, spin-polarised): 28 to 33 s each on 16 vCPUs (AMD EPYC), summing to 2.0 min.", "Of these, the runs added for the analysis of the shells (methods run: r²SCAN+rVV10) used 17 vCPU-minutes.", "Of these, the runs added for the analysis of the Fermi level (methods run: r²SCAN+rVV10) used 16 vCPU-minutes.", "A calculation may also rest on runs that weren't added for it."]}}